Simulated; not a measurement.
{"formula": "GaMo4Te4Se4", "space_group": "F-43m", "property": "electronic permittivity and Born charges", "method": {"name": "HSE06 perturbation theory, with the ions held, on the structure from r²SCAN, in its magnetic order and averaged over that order's domains", "program": "dft", "known_error": "In our tests of HSE06 on 15 magnetic insulators, beside four in which it gave no value or didn't finish, the electronic permittivity was typically 6% from the measured one, and no crystal's mean error was much over 10%, except in two compounds of Eu, whose values were 20 and 51% too high, but no tested crystal had a moment on a 4d or 5d metal."}, "notes": ["Those differ slightly, which adds to the error of any difference between the runs, and can by itself fail a check.", "The structure's stability wasn't tested in HSE06.", "The values leave out spin–orbit coupling.", "The remaining notes are on the crystal's structure and ground state.", "r²SCAN can choose the wrong magnetic order, or give one to a crystal that really has none."], "caution": "Some of these results are doubtful; see the notes after them.", "values": {"electronic_permittivity": null, "refractive_index": null, "principal_refractive_indices": null, "birefringence": null, "reflectance_below_the_gap": null, "electronic_polarisability_Å3_per_formula_unit": null, "electronic_permittivity_tensor": null, "born_charges_e": null}, "structure": {"cell": {"a": 10.74}, "sites": [["Ga", "4a", 0, 0, 0], ["Mo", "16e", 0.405, 0.405, 0.405], ["Te", "16e", 0.1372, 0.1372, 0.1372], ["Se", "16e", 0.6304, 0.6304, 0.6304]], "relaxed_in": "r²SCAN", "starting_structure": "a calculated one from the Materials Project"}, "ground_state": {"method": "r²SCAN", "program": "dft", "energy_above_hull_meV_per_atom": 0, "magnetic_order": "ferromagnetic", "kind_of_order_is_decided_in_this_method": false}, "notes_on_the_results": {"notes": ["The numbers that follow are only as calculated, and are too unsure to count as results. The response to a field didn't converge with the k-points of our usual mesh, and a run on a finer one gave no result.", "Electronic permittivity ε∞, with the ions held: 11.46. Well below the gap and above the vibrations, the mean gives a refractive index of 3.385.", "Born charges in e, as means over directions: Ga +1.57, Mo −0.45 (principal values −0.85, −0.85 and +0.37), Te −0.37, Se +0.42 (principal values +0.03, +0.62 and +0.62).", "Where the gap without exact exchange is narrow or closed, as it is here, HSE06's electronic permittivity can be far off.", "The remaining notes are on the crystal's structure and ground state.", "In a separate calculation of its elastic constants at 0 K, a strain lowered the structure's energy, so it came out mechanically unstable. These values are for it undistorted.", "The magnetic order is undecided, since the lowest states are too close to rank with confidence.", "A distortion to a lower symmetry strains the crystal by up to 0.9% and shifts atoms by up to 0.05 Å, which is averaged out in the structure that is given.", "In r²SCAN, a gap as narrow as this crystal's is often half the real one, or less."]}, "run_times": {"this_property": ["HSE06 single point (13 atoms, 3×3×3 k-mesh, spin-polarised): 73 s on 16 vCPUs (AMD EPYC).", "HSE06 DFPT permittivity and Born charges with their ground state (13 atoms, 3×3×3 k-mesh, spin-polarised): 36 min on 32 vCPUs (AMD EPYC).", "PBEsol+U single point (13 atoms, 3×3×3 k-mesh, spin-polarised): 35 s on 4 vCPUs (AMD EPYC).", "PBEsol+U search for the lowest filling of the orbitals, 2 runs (13 atoms, 2×2×2 k-mesh, spin-polarised, light settings): 10 s to 6.4 min each on 4 vCPUs (AMD EPYC).", "PBEsol+U single point, 10 runs (13 atoms, spin-polarised): from 10 s (16 k-points, light settings) to 46 s (5×5×5 k-mesh) on 4 vCPUs (AMD EPYC), summing to 2.7 min.", "PBEsol+U single point with band energies, 2 runs (13 atoms, 5×5×5 k-mesh, spin-polarised): 20 s (bands at 24 k-points) and 41 s (bands at 93 k-points) on 16 vCPUs (AMD EPYC).", "HSE06 DFPT permittivity and Born charges with their ground state, unfinished (13 atoms, 5×5×5 k-mesh, spin-polarised): 10 h on 32 vCPUs (AMD EPYC).", "Together these used 341 vCPU-hours."]}}